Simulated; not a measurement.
{"formula": "Ag2MnGaS4", "space_group": "I-4", "property": "magnetic moments under pressure", "method": {"name": "r²SCAN, from cells of slightly less and more volume with the shape and atoms relaxed, at 0 K", "program": "dft", "known_error": "In our tests of r²SCAN on three strongly magnetic metals, the net moment's fall with pressure was within 12% of the measured one in two of them, but three times too small in YFe₂, and in 29 crystals whose d ln m/d ln V was 1 or more, another meta-GGA found no magnetic order in half, and typically differed by a factor of two in the rest."}, "notes": ["The remaining notes are on the crystal's structure and ground state.", "Without a U, r²SCAN can turn an insulating sulfide or selenide with moments into a metal, as r²SCAN did GaV₄S₈ in our tests, though most such metals had no gap in HSE06 either.", "r²SCAN can give a metal moments that are too large, or that the real one lacks, and can choose the wrong order."], "caution": "The crystal's structure or ground state is in some doubt; see the notes after the results.", "structure": {"cell": {"a": 5.662, "c": 10.79}, "sites": [["Ag", "2a", 0, 0, 0], ["Ag", "2c", 0, 0.5, 0.25], ["Mn", "2b", 0, 0, 0.5], ["Ga", "2d", 0, 0.5, 0.75], ["S", "8g", 0.2181, 0.255, 0.6272]], "relaxed_in": "r²SCAN", "starting_structure": "a calculated one from the Alexandria database"}, "values": {"log_moment_slope_with_log_volume": 0.56, "hydrostatic_bulk_modulus_GPa": 65.8}, "ground_state": {"method": "r²SCAN", "program": "dft", "energy_above_hull_meV_per_atom": 41, "magnetic_order": "ferromagnetic"}, "notes_on_the_results": {"notes": ["With 2% less and more volume (steps of 0.02 in ln V), and the shape and atoms relaxed, in the same magnetic order, the pressure changes by +1.38 and −1.25 GPa, which is a bulk modulus of 65.8 GPa. Each 1% of volume changes a by 0.31% and c by 0.39%.", "The integral of the spin density's size, which is 0.61 μB per atom, changes by −1.14% when squeezed and by +1.12% when stretched, so d ln m/d ln V is 0.56. The net moment doesn't change.", "The remaining notes are on the crystal's structure and ground state.", "The Mn ions lie on a symmetry axis and, by a rough count from the net moment, may have their d level partly filled. Uniform strains that split it led to no clearly lower state, but no run started from a Jahn–Teller distortion that alternates from ion to ion. So r²SCAN could have missed a gap that needs such a distortion, or an order of the orbitals or charges."]}, "run_times": {"this_property": ["r²SCAN relaxation in a fixed cell, 7 runs (8 atoms, 576 k-points, spin-polarised): from 16 s (2 steps) to 35 s (3 steps) on 16 vCPUs, summing to 3.0 min."]}}